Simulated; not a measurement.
{"formula": "Ca5Au6", "space_group": "Immm", "property": "Mössbauer parameters", "of": {"nucleus": "197Au"}, "method": {"name": "r²SCAN", "program": "dft", "known_error": "Those of linear gold(I) were 11 to 38% too small, and those of square-planar gold(III) up to 1.9 mm/s off, most of all where the measured one is near zero."}, "notes": ["Spin–orbit coupling is left out, which can move the gradients at and beside Au. In our tests it moved some heavy elements' by next to nothing, and Bi's in Bi₂Se₃ by over half.", "Where the asymmetry is near 1, the signs and Vzz's axis say little.", "The line was fitted to shifts from −1.47 to +2.45 mm/s, so one outside that range may be further off."], "caution": "Some of these results are doubtful; see the notes after them.", "values": {"sites": {"Au1": {"isomer_shift_mm_per_s": null, "quadrupole_splitting_mm_per_s": -0.74, "Vzz_1e21_V_per_m2": -6.55, "asymmetry": 0.63, "Vzz_axis": "along b (towards a neighbouring Au)"}, "Au2": {"isomer_shift_mm_per_s": null, "quadrupole_splitting_mm_per_s": 0.26, "Vzz_1e21_V_per_m2": 2.18, "asymmetry": 0.86, "Vzz_axis": "towards a neighbouring Ca"}}}, "structure": {"cell": {"a": 5.074, "b": 7.349, "c": 15.106}, "sites": [["Ca", "2a", 0, 0, 0], ["Ca", "4i", 0, 0, 0.3615], ["Ca", "4j", 0.5, 0, 0.1761], ["Au", "4h", 0, 0.295, 0.5], ["Au", "8l", 0, 0.2187, 0.1818]], "relaxed_in": "r²SCAN", "starting_structure": "a calculated one from the Alexandria database"}, "ground_state": {"method": "r²SCAN", "program": "dft", "energy_above_hull_meV_per_atom": 114, "magnetic_order": "none"}, "notes_on_the_results": {"notes": ["The parameters are for atoms at rest. Velocities are for the γ ray of 77.3 keV. The splitting has the sign of eQVzz, for the ground level's tabulated quadrupole moment Q of +547 mb (Stone, IAEA, INDC(NDS)-0833, 2021). A site's number counts its element's sites in the structure's order.", "At Au1 the isomer shift comes out as +7.72 mm/s.", "At Au1, a coarser mesh of k-points changes the quadrupole splitting by 0.04 mm/s.", "At Au2 the isomer shift comes out as +6.52 mm/s.", "At Au2, a coarser mesh of k-points changes the quadrupole splitting by 0.04 mm/s.", "By Löwdin's projections in the DFT code, Au1's d orbitals hold 9.73 electrons, and dxy + dx²−y² − (dxz + dyz)/2 − dz² is +0.01, with z along the axis of Vzz; Au2's d orbitals hold 9.73 electrons, and dxy + dx²−y² − (dxz + dyz)/2 − dz² is +0.01, with z along the axis of Vzz. These counts move charge from anions to cations, so they compare only between sites with like neighbours, and to about 0.03 electron. A positive imbalance makes Vzz more positive, but uneven p orbitals, which aren't counted, often outweigh it.", "The isomer shift is against a source in Pt, from the density at the nucleus by a straight line that is fitted to the measured shifts of 12 sites. It misses those by nearly a fifth of their range, so the shift isn't given as a value."]}, "run_times": {"this_property": ["r²SCAN single point with electric field gradients (11 atoms, 648 k-points): 75 s on 4 vCPUs (Intel Xeon).", "r²SCAN single point with electric field gradients on a coarser k-mesh as a check (11 atoms, 320 k-points): 87 s on 4 vCPUs (Intel Xeon).", "r²SCAN single point (11 atoms, 320 k-points): 88 s on 4 vCPUs (Intel Xeon).", "Together these used 17 vCPU-minutes."]}}